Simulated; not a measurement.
{"material": "amorphous InGaZnO₄", "defect": "interstitial B", "method": "These results are calculated by density functional theory, in the hybrid HSE06 unless a key names another functional. The film is modelled by 6 periodic cells, with no surface, which were chosen from 8 for a low energy and a wide gap. First the learned potential PET-MAD-S 1.6 quenched them from the melt at about 60 K/ps, with springs to keep hot anions from pairing. r²SCAN then aged each by keeping whichever of over 100 local disturbances lowered it, and r²SCAN+rVV10 relaxed it to zero stress. Plain r²SCAN then relaxed its atoms once more. Each site is a random hollow of a cell. The film only relaxes about the defect, and isn't melted or annealed with it, so an impurity that was there during growth may be bonded otherwise. The search can move the defect by a bond or more, and to another place at each charge. Our plane-wave PAW DFT code relaxed each charge at fixed volume and spin, first in r²SCAN (500 eV) from distorted starts and from the neighbouring charges' structures, and then in HSE06 (450 eV) from the best of those, at the k-point (¼, ¼, ¼), with Γ too for the band edges. Spin–orbit coupling and zero-point motion are left out. Charged cells have Kumagai and Oba's correction, and vertical levels that of Gake et al., both in our own code, with the film's dielectric constants from perturbation theory in r²SCAN, at Γ in one to three of its cells.", "known_error": "In our tests, mostly on vacancies, H and main-group guests in oxides and nitrides, a site's thermodynamic level in HSE06 moved by 0.05 eV in VASP at the same structures (root mean square), by 0.2 in a cell four times as large, and by 0.2 with 60% more starts, which moved a mean of six sites by 0.1. Most hardly moved, and a few by 1 eV or more. Those starts moved HSE06's vertical levels by 0.4 eV, and formation energies in both HSE06 and r²SCAN by 0.2, apart from two sites in Si₃N₄. Where we compared them, HSE06's gaps of such cells lay from about 1.5 eV under measured ones (SiO₂ and AlN) to about 1 over (Nb₂O₅), so whether a level near an edge is in a real film's gap isn't settled.", "check_against_measurements": "In HSE06, eleven vertical levels in amorphous oxides were 0.9 eV from measured absorption, photoemission and detrapping energies (root mean square), which misses our bar of 0.6, though an absorption also has the attraction that these leave out. The error in a change was 1.2 eV, against 2.1 for predicting none. HSE06's thermodynamic levels in two silicate glasses failed against redox potentials in melts: under 80% of pairs were in order, and changes were worse than predicting none. A melt compensates each charge and these cells don't, and the errors follow the defect's charge, by about 1 eV for each unit.", "definitions": "A level is the Fermi level at which two relaxed charges are equal in energy, whatever barrier lies between them. A vertical level keeps the atoms of its first charge, and has no attraction between electron and hole. Each method's edges are its own highest filled and lowest empty levels of the same cell with nothing added. They can be tail states, and they and the film's own traps can lie on the miscoordinated atoms that a fast quench leaves. U is the level at which a charge gains an electron less that at which it loses one. It is given only at sites where every carrier is on or beside the defect, and the spin on the B changes in both steps with no bond between anions made or broken, so its mean needn't be the difference of the mean levels. A carrier counts as spread if under about half of it lies in a sphere of 15 atoms' volume. So small a cell can't hold a shallow, hydrogen-like state. A state with no unpaired electron is spin-restricted. Each method has its own state of each charge, which is the lowest that it found, except that one with a spread carrier has to be 0.7 eV lower to count, and one with a carrier trapped elsewhere 0.5 eV. Charges that weren't tried can be lower, as the film itself can trap further carriers. A bond is any contact within 0.45 Å of the covalent radii's sum that no third atom bridges at over 80°. Formation energies have the Fermi level at the method's own valence edge, and exchange atoms with α-rhombohedral B. They leave out what the glass itself gained, where undoing the defect shows a gain. If the B held all the change, its formal valence would be the charge. An atom's spin or share is that in its Voronoi cell.", "charges_tried": ["+3", "+2", "+1"], "site": "3 of 6", "place_angstrom": [7.44, 9.79, 1.92], "the_host_cells_atoms_by_number_of_bonds_in_r2scan": {"Ga": {"4": 9, "5": 6}, "In": {"5": 5, "6": 10}, "O": {"3": 24, "4": 36}, "Zn": {"4": 10, "5": 5}}, "structure_before_relaxing_made_from_the_r2scan_host": {"lattice_angstrom": [[11.193, -0.262, -0.136], [-0.263, 10.803, -0.078], [-0.131, -0.079, 10.673]], "positions_angstrom": {"Ga1": [0.13, 7.38, 0.63], "Ga2": [2.57, 9.74, 6.59], "Ga3": [3.86, 1.04, 4.49], "Ga4": [5.54, 6.13, 0.78], "Ga5": [6.96, 1.76, 7.5], "Ga6": [9.32, 9.32, 11.38], "Ga7": [7.17, 3.53, 2.09], "Ga8": [4.3, 9.15, 3.38], "Ga9": [9.48, 0.46, 6.67], "Ga10": [1.56, 3.1, 3.45], "Ga11": [9.74, 8.74, 3.86], "Ga12": [3.21, 8.13, 0.65], "Ga13": [6.94, 7.1, 3.56], "Ga14": [5.36, 2.3, 10.32], "Ga15": [8.97, 8.47, 6.85], "In16": [2.09, 1.77, 6.79], "In17": [7.76, 2.2, 4.61], "In18": [4.68, 3.79, 7.03], "In19": [1.55, 6.71, 3.29], "In20": [4.29, 6.9, 5.77], "In21": [10.52, 3.91, 1.05], "In22": [4.56, 4.21, 3.6], "In23": [0.8, 10.43, 9.0], "In24": [10.08, 5.67, 8.34], "In25": [3.47, 1.12, 1.37], "In26": [7.38, 5.16, 6.05], "In27": [1.71, 4.87, 6.41], "In28": [4.36, 10.01, 8.98], "In29": [6.05, 9.75, 5.97], "In30": [10.47, 2.58, 8.89], "O31": [6.67, 5.79, 10.16], "O32": [5.87, 8.57, 9.52], "O33": [6.16, 5.68, 4.44], "O34": [0.9, 1.2, 2.87], "O35": [2.98, 0.22, 8.07], "O36": [9.38, 7.53, 10.98], "O37": [10.04, 7.03, 6.79], "O38": [8.85, 4.21, 4.88], "O39": [2.71, 8.86, 9.72], "O40": [5.22, -0.16, 4.45], "O41": [5.42, 5.82, 7.2], "O42": [2.51, 4.77, 2.8], "O43": [8.6, 4.72, 1.95], "O44": [3.66, 4.84, 5.39], "O45": [9.15, 9.92, 8.02], "O46": [8.77, 7.16, 3.83], "O47": [5.62, 4.69, 1.85], "O48": [3.22, 7.77, 4.12], "O49": [0.42, 6.83, 9.6], "O50": [-0.2, 3.56, 3.12], "O51": [3.35, 2.34, 3.22], "O52": [8.77, 1.85, 7.92], "O53": [-0.13, 6.12, 1.99], "O54": [9.45, 4.27, 9.84], "O55": [0.45, 5.91, 4.91], "O56": [8.03, 5.49, 7.95], "O57": [7.86, 10.2, 0.2], "O58": [9.86, 1.55, 5.19], "O59": [4.2, 8.91, 6.79], "O60": [9.37, 9.59, 5.44], "O61": [5.9, 2.95, 8.68], "O62": [3.92, 3.08, 0.32], "O63": [7.15, 2.77, 0.35], "O64": [11.04, 4.04, 7.35], "O65": [5.83, 8.32, 4.36], "O66": [7.58, 0.6, 5.98], "O67": [0.3, 1.29, 7.91], "O68": [6.65, 3.17, 6.26], "O69": [9.58, 9.92, 2.47], "O70": [3.78, 6.37, 0.36], "O71": [10.19, 1.86, 0.18], "O72": [6.25, 0.13, 8.1], "O73": [2.97, 10.47, 2.74], "O74": [1.63, 8.0, 1.54], "O75": [8.46, 1.89, 2.61], "O76": [1.28, 3.08, 5.32], "O77": [-0.26, 9.97, 10.75], "O78": [1.03, 9.05, 7.35], "O79": [1.89, 1.07, 10.51], "O80": [2.33, 6.77, 6.89], "O81": [4.07, 2.02, 6.03], "O82": [2.71, 3.54, 7.93], "O83": [0.37, 8.59, 4.12], "O84": [4.63, 8.82, 1.57], "O85": [7.16, 8.22, 7.02], "O86": [6.14, 2.79, 3.45], "O87": [6.78, 7.31, 1.72], "O88": [5.08, 0.62, 0.07], "O89": [1.14, 3.99, 0.0], "O90": [2.34, 0.1, 5.33], "Zn91": [9.83, 5.36, 3.58], "Zn92": [2.28, 2.82, 9.67], "Zn93": [7.39, 9.79, 8.87], "Zn94": [10.49, 3.36, 5.53], "Zn95": [0.44, 1.03, 1.0], "Zn96": [2.74, 4.76, 0.84], "Zn97": [8.29, 6.26, 0.84], "Zn98": [6.44, 6.92, 8.48], "Zn99": [6.34, 9.05, 0.74], "Zn100": [7.48, 4.16, 9.4], "Zn101": [1.2, 10.24, 3.52], "Zn102": [8.39, 1.27, 0.77], "Zn103": [10.22, 1.29, 3.25], "Zn104": [0.48, 7.66, 5.94], "Zn105": [1.86, 7.53, 8.55], "B106": [7.44, 9.79, 1.92]}}, "gap_in_hse06_ev": 2.7, "gap_in_r2scan_ev": 1.5, "levels": [{"charges": "+3/+2", "above_valence_edge_in_hse06_ev": null, "below_conduction_edge_in_hse06_ev": null, "notes_on_hse06": ["Here there is no value, as a carrier is spread over the cell at charge +2."]}, {"charges": "+2/+1", "above_valence_edge_in_hse06_ev": null, "below_conduction_edge_in_hse06_ev": null, "notes_on_hse06": ["Here there is no value, as a carrier is spread over the cell at charge +2 and +1."]}], "states_in_hse06": [{"charge": "+3", "unpaired_electrons": 0, "lowest_of_the_charges_tried_at_fermi_levels": "throughout the gap", "formation_energy_in_r2scan_ev": -7.05, "correction_included_in_hse06_ev": 1.25, "bonds_of_the_added_B": "O at 1.33, O at 1.38, O at 1.43 Å", "unpaired_electrons_tried_in_either_method": [0], "starts": {"HSE06": 1, "r²SCAN": 8}, "largest_force_ev_per_angstrom": 0.025, "relaxed_positions_of_atoms_that_moved_over_0.15_angstrom": {"Ga4": [5.54, 6.27, 0.72], "Ga6": [9.32, 9.22, 10.44], "Ga7": [7.11, 3.76, 1.87], "Ga10": [1.99, 3.54, 3.51], "Ga11": [9.61, 8.64, 4.23], "Ga15": [8.97, 8.34, 7.11], "In17": [7.87, 2.16, 4.51], "In21": [10.69, 3.91, 0.95], "In22": [4.8, 4.21, 3.64], "In23": [0.93, 10.44, 9.11], "O34": [-0.21, 0.29, 2.98], "O36": [9.43, 7.54, 11.12], "O38": [8.84, 4.23, 4.71], "O42": [2.74, 5.04, 2.78], "O45": [9.09, 9.39, 8.61], "O46": [8.61, 7.09, 4.15], "O48": [3.03, 7.94, 4.29], "O50": [0.56, 2.95, 2.51], "O51": [3.5, 2.45, 3.19], "O52": [8.76, 1.55, 8.01], "O55": [0.5, 5.7, 4.96], "O58": [9.89, 1.82, 5.35], "O60": [9.55, 9.6, 5.86], "O65": [5.66, 8.22, 4.47], "O69": [8.66, 9.66, 3.06], "O70": [3.8, 6.51, 0.29], "O73": [2.79, 10.66, 2.76], "O75": [8.91, 1.22, 2.72], "O79": [1.83, 1.18, 10.62], "O83": [0.19, 8.44, 4.24], "O86": [6.42, 2.79, 3.25], "O89": [1.25, 4.23, -0.08], "Zn91": [9.66, 5.53, 3.47], "Zn93": [7.17, 9.76, 8.84], "Zn94": [10.41, 3.76, 5.66], "Zn95": [0.39, 1.08, 1.14], "Zn96": [2.87, 4.86, 0.8], "Zn101": [1.16, 9.95, 3.53], "Zn103": [11.01, 1.73, 3.86], "Zn104": [0.53, 7.57, 6.07], "B106": [9.29, 10.81, 2.81]}}, {"charge": "+2", "unpaired_electrons": 1, "carriers": "some spread over the cell", "bonds_of_the_added_B": "O at 1.33, O at 1.38, O at 1.43 Å", "atoms_with_most_spin": [{"atom": "In30", "spin": 0.03, "from_the_added_atom_angstrom": 5.5, "bonds": "O at 2.09, O at 2.11, O at 2.19, O at 2.19, O at 2.19 Å"}], "unpaired_electrons_tried_in_either_method": [1], "starts": {"HSE06": 2, "r²SCAN": 16}, "largest_force_ev_per_angstrom": 0.011, "relaxed_positions_of_atoms_that_moved_over_0.15_angstrom": {"Ga4": [5.54, 6.27, 0.72], "Ga6": [9.31, 9.22, 10.44], "Ga7": [7.1, 3.76, 1.88], "Ga9": [9.62, 0.52, 6.65], "Ga10": [1.99, 3.53, 3.51], "Ga11": [9.61, 8.64, 4.23], "Ga15": [8.97, 8.34, 7.1], "In17": [7.88, 2.16, 4.51], "In21": [10.69, 3.91, 0.96], "In22": [4.8, 4.21, 3.64], "In23": [0.93, 10.44, 9.11], "O34": [-0.22, 0.28, 2.99], "O36": [9.43, 7.54, 11.12], "O38": [8.84, 4.23, 4.71], "O42": [2.74, 5.04, 2.78], "O45": [9.09, 9.38, 8.62], "O46": [8.61, 7.09, 4.14], "O48": [3.04, 7.94, 4.29], "O50": [0.56, 2.94, 2.51], "O51": [3.5, 2.44, 3.19], "O52": [8.75, 1.55, 8.01], "O55": [0.49, 5.7, 4.96], "O58": [9.89, 1.83, 5.35], "O60": [9.55, 9.6, 5.85], "O65": [5.67, 8.23, 4.46], "O67": [0.2, 1.17, 7.84], "O69": [8.65, 9.65, 3.06], "O70": [3.8, 6.52, 0.29], "O73": [2.79, 10.64, 2.77], "O75": [8.9, 1.21, 2.72], "O76": [1.29, 3.03, 5.18], "O79": [1.82, 1.17, 10.62], "O83": [0.19, 8.43, 4.24], "O86": [6.41, 2.8, 3.25], "O89": [1.25, 4.24, -0.07], "Zn91": [9.67, 5.53, 3.47], "Zn93": [7.17, 9.76, 8.83], "Zn94": [10.41, 3.77, 5.65], "Zn95": [0.39, 1.09, 1.14], "Zn96": [2.87, 4.86, 0.8], "Zn101": [1.16, 9.94, 3.53], "Zn103": [11.04, 1.71, 3.88], "Zn104": [0.53, 7.56, 6.07], "B106": [9.28, 10.8, 2.81]}}, {"charge": "+1", "unpaired_electrons": 0, "carriers": "some spread over the cell", "bonds_of_the_added_B": "O at 1.34, O at 1.38, O at 1.43 Å", "unpaired_electrons_tried_in_either_method": [0, 2], "starts": {"HSE06": 1, "r²SCAN": 30}, "largest_force_ev_per_angstrom": 0.038, "relaxed_positions_of_atoms_that_moved_over_0.15_angstrom": {"Ga4": [5.54, 6.27, 0.71], "Ga6": [9.31, 9.22, 10.46], "Ga7": [7.09, 3.76, 1.87], "Ga9": [9.62, 0.52, 6.64], "Ga10": [1.99, 3.52, 3.49], "Ga11": [9.6, 8.63, 4.22], "Ga15": [8.97, 8.34, 7.1], "In17": [7.88, 2.17, 4.51], "In21": [10.69, 3.9, 0.95], "In22": [4.8, 4.21, 3.65], "In23": [0.91, 10.44, 9.1], "O34": [-0.23, 0.27, 3.0], "O36": [9.43, 7.56, 11.18], "O38": [8.84, 4.23, 4.71], "O42": [2.75, 5.04, 2.78], "O45": [9.09, 9.35, 8.63], "O46": [8.61, 7.09, 4.14], "O48": [3.04, 7.94, 4.29], "O49": [0.35, 6.92, 9.7], "O50": [0.56, 2.92, 2.5], "O51": [3.51, 2.43, 3.18], "O52": [8.75, 1.53, 8.02], "O53": [-0.11, 6.04, 2.11], "O55": [0.49, 5.69, 4.97], "O58": [9.88, 1.83, 5.34], "O60": [9.54, 9.59, 5.84], "O65": [5.67, 8.24, 4.45], "O67": [0.18, 1.14, 7.83], "O69": [8.64, 9.65, 3.05], "O70": [3.8, 6.52, 0.28], "O73": [2.79, 10.63, 2.77], "O75": [8.89, 1.2, 2.71], "O76": [1.3, 3.02, 5.17], "O79": [1.82, 1.17, 10.61], "O83": [0.19, 8.43, 4.23], "O86": [6.41, 2.8, 3.25], "O89": [1.26, 4.26, -0.06], "Zn91": [9.66, 5.53, 3.46], "Zn93": [7.18, 9.76, 8.83], "Zn94": [10.42, 3.77, 5.64], "Zn95": [0.39, 1.09, 1.15], "Zn96": [2.89, 4.86, 0.8], "Zn101": [1.16, 9.94, 3.53], "Zn103": [11.06, 1.7, 3.89], "Zn104": [0.53, 7.56, 6.07], "B106": [9.27, 10.8, 2.81]}}]}